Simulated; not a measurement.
{"kind": "the pinning of a ferroelectric domain wall by a point defect", "material": "ZrO₂", "phase": "the polar orthorhombic phase (Pca2₁), with its long axis a, its polar and spacer layers of oxygen stacked along b, and its polar axis c. Its non-polar parent is taken as the cubic fluorite", "condition": "on its own relaxed lattice", "wall": "180° wall on (010), with the tetragonal pattern kept and the polar layers in register", "domains": "B is A under the operation (−a,b,−c) about a cation's site of the cubic fluorite. The tetragonal pattern is the oxygen columns' alternating shift along a.", "route": "As the wall moves, each oxygen stays within its own tetrahedron of cations.", "defect": "La in place of Zr paired with a vacancy of O, with a charge of +1", "site": "at (0, 0, 0) and (−0.25, −0.25, 0.25) of the non-polar parent's cell. The oxygen's site has 3 cation neighbours in A and 3 in B", "method": "Plane-wave PAW DFT at 0 K, with no applied field and no zero-point energy, in our DFT code, whose builds are named with the runs below. The main method is r²SCAN+rVV10, on whose forces the structures were relaxed. The periodic cell has 264 sites and two walls, and is 56 Å long. Its vectors are held at the clean cell's, midway through a step. The defect repeats every 7.3 Å along the wall, one to 54 Å², and every energy is for that area. A uniform background balances its charge, with no correction. Its images make a charged sheet, whose field can attract a wall that is more polarisable than a domain. One wall was put at 4 places, 5.1 Å apart. At each, the defect began on its own site, wherever the switching had carried that, and its diffusion wasn't searched. Deep in a domain the defect lies 15.9 Å or more from either wall. Each time DFT relaxed it, the learned potential PET-MAD then relaxed 11 shaken copies, and DFT tried the lowest other forms that it found, and those from the wall's other places, if any. PET-MAD also relaxed up to 20 starts each time with one nearby oxygen moved by about 1 Å. DFT tried up to three low forms from those, and any like forms from the other places, short of a hop, which lowered none of the structures. Switching carries one part of the defect along, and a wall that leaves it behind wasn't calculated. A wall's stated distance leaves out any slide or lean of under a fifth of a step. At its lowest place, the host's moves and any empty site count from a clean cell whose wall lies only about there, which can shift them by 0.1 Å or more. A climbing elastic band joins each place to the next. It began on the clean wall's path, and on another too where PET-MAD found a lower one from other orders of the moving rows. The values in r²SCAN, PBEsol, LDA and HSE06 are single points on the main method's structures, stretched to each one's own lattice, which tend to agree better than separate relaxations would. At this wall the LDA can favour the form halfway through a step, where it usually has no point. So its barriers, which count from a band's ends, can lie far under its highest climbs, as they did by 21 to 69% in three alloys that are rich in Zr. Our DFT code's energies are on a shifted 2×2×1 k-mesh, at a cutoff of 540 eV (510 in HSE06). Its search for lower electronic states was on for each of those points, which were closed shells, without spin.", "numerical_checks": "For 55 cases in AlN, GaN and ZnO, a cell of 1.5 or 2 times the area, with longer columns, changed 54 bindings by 0.012 eV on average (7% of their mean size, and 0.15 eV at most, though some under 0.04 eV rose by half or more), and one by 0.22 eV, or 46% (GaN's N vacancy with a charge of +3, which took another form in the wider cell). But the barrier through the defect, less the clean wall's, fell in 46 of the 47 that have one, on average by about 100% of its mean size, and in nine enough to change its sign. For three defects in PbTiO₃, at 2.25 times the area, those two changes were 27% and 87%. For six at HfO₂'s Pbca wall, at twice the area, they were 7% and 104%, and for a charged vacancy the second changed sign. At another of HfO₂'s (010) walls three bindings fell by 8 to 38%, most for a charged vacancy that had held the wall partway through a step. So barriers, and such bindings, hold only for the cell that is named. Other walls of fluorites, and the niobates, hadn't been compared so. In 16 cases VASP's bindings on the same structures differed by 4% on average. Three times as many shaken copies changed none of 15 defects in AlN, HfO₂ and PbTiO₃ by over 1 meV, but shakes can miss a lower form altogether. Only fluorites can have had such starts, and the method says if they did. ", "lab_check": "No measured wall energy, barrier or binding energy was found for HfO₂ or ZrO₂, so these values are unchecked. Of the first twelve 180° walls calculated in Hf₀.₅Zr₀.₅O₂, the main method's lowest is the one that is locally Pbca, which is the one that has been imaged (PMC8814215). That is a weak test, since earlier calculations agree. A preprint's line scans find more La at two of HfO₂'s walls than in the domains (arXiv:2603.15041), and our mark, set beforehand, was that La paired with a vacancy binds by over 0.05 eV at more than half of the walls. It does so at four of the six that were calculated, one of them by only 0.07 eV, and the other two give no binding, since the vacancy hops. That too is weak, as it tests only a sign, and our rule for telling a hop was settled after those runs.", "doubts": ["Some of these results are doubtful; see the notes after them."], "frame": "The wall lies in the xy plane, with the domain A above it and B below, and a step moves it upwards, so that B grows. From the non-polar parent, A's cations are shifted against its anions towards +x, and B's towards −x, and at a 90° wall both towards +z as well. A row is a line of atoms along x.", "clean_wall's_barrier_eV": {"r²SCAN+rVV10": 0.096, "r²SCAN": 0.056, "PBEsol": 0.098, "LDA": 0.174, "HSE06": 0.041}, "as_the_wall_passes": {"states": ["defect deep in A", "wall 2.1 Å below the pair's middle", "top of band 1, after a hop", "wall 0.6 Å above the pair's middle, after a hop", "defect deep in B, after a hop"], "energies_eV": {"r²SCAN+rVV10": [0.0, -0.845, -0.802, -0.818, -0.229], "r²SCAN": [0.0, -0.79, -0.789, -0.786, -0.234], "PBEsol": [0.0, -0.813, -0.774, -0.789, -0.255], "LDA": [0.0, -0.868, -0.814, -0.869, -0.311], "HSE06": [0.0, -0.807, -0.857, -0.848, -0.309]}}, "in_r²SCAN+rVV10": {"clean_wall_energy_mJ_per_m2": 309, "single_domain": {"lattice_Å": {"a": 5.271, "b": 5.06, "c": 5.083}, "change_of_polarisation_as_the_wall_passes_by_Berry_phases_µC_per_cm2": 107.4}, "deep_in_A": {"La in place of Zr": {"distances_to_the_nearest_counter_ions_Å": [2.26, 2.38, 2.39, 2.39, 2.41, 2.44, 2.78, 3.26], "Bader_charge": 2.12}, "a vacancy of O": {"distances_of_the_nearest_counter_ions_from_the_empty_site_Å": [1.88, 2.31, 2.37, 3.28]}, "from_the_first_part_to_the_second_Å": [0.75, -0.72, -1.56], "furthest_move_of_a_host_atom": "O, by 0.36 Å"}, "deep_in_B": {"note": "The defect has left its named site here."}, "at_the_lowest_of_the_wall's_places": {"La in place of Zr": {"distances_to_the_nearest_counter_ions_Å": [2.28, 2.36, 2.39, 2.39, 2.4, 2.46, 2.53, 3.5], "Bader_charge": 2.13}, "a vacancy of O": {"distances_of_the_nearest_counter_ions_from_the_empty_site_Å": [1.89, 2.36, 2.43, 2.91]}, "from_the_first_part_to_the_second_Å": [0.94, -0.93, -1.35], "furthest_move_of_a_host_atom": "O, by 0.40 Å"}}, "from_the_last_filled_level_to_the_first_empty_one_on_the_k-mesh_deep_in_A_deep_in_B_and_at_the_lowest_place_eV": {"about": "The charged sheet bends the bands across this cell, which can narrow these by 1 eV or more, and in a squat cell its images can widen them. So they're neither the crystal's gap nor a lone defect's level.", "r²SCAN+rVV10": [3.16, 3.74, 3.51], "HSE06": [4.14, 4.79, 4.52], "with_the_walls_and_no_defect": {"r²SCAN+rVV10": 4.56, "HSE06": 5.69}}, "structure_in_r²SCAN+rVV10": {"about": "The atoms within 3.9 Å of the first-named part of the defect at the lowest of the wall's places, in Å from it.", "atoms": ["La 0.000 0.000 0.000", "O -1.371 -1.287 1.296", "O -1.560 1.202 -1.296", "O 1.311 -1.552 1.264", "O 1.372 1.268 1.497", "O -1.268 1.420 1.464", "O 1.181 1.690 -1.337", "O -1.494 -1.553 -1.332", "O 0.951 -3.214 -0.992", "Zr -2.480 2.530 0.185", "Zr 2.521 -0.166 2.578", "Zr 2.588 2.533 0.158", "Zr -0.019 -2.538 2.590", "Zr -2.564 -0.182 2.592", "O 0.732 -0.744 3.546", "Zr 2.545 0.174 -2.686", "Zr -2.642 0.000 -2.599", "Zr -2.494 -2.739 0.158", "Zr -0.244 2.760 -2.481", "Zr -0.218 -2.702 -2.552", "Zr 0.018 2.742 2.549", "Zr 2.602 -2.742 0.185", "O 1.190 -1.413 -3.375", "O 3.298 -1.506 -1.356"]}, "notes_on_the_results": {"doubts": ["Deep in B the defect shifted 2 of the rows beside it by over a third of a reversal.", "In 3 of the 5 states, which are marked below, an atom has entered the vacancy's cage of counter-ions or gone over halfway to its site, or lies over 1.8 Å off the clean wall's path. Their energies include that hop, so no binding, barrier or difference between the domains is given that would rest on them.", "At 3 of its places the flat wall was no minimum, and all or part of it moved with no barrier.", "Band 1 has a well on its way. Between its images the highest climbs, upwards and downwards, are 0.04 and 0.03 eV in r²SCAN+rVV10, while the other values count only its top and its ends."]}, "run_times": ["r²SCAN+rVV10 relaxation of the unit cell in our DFT code, with starts or steps proposed by the learned potential PET-MAD, and its Berry phases (12 atoms): 42 s on 8 vCPUs (AMD EPYC).", "r²SCAN+rVV10 relaxations and elastic bands of a clean wall in our DFT code, with starts or steps proposed by the learned potential PET-MAD and a rough term for long-range fields (132 atoms): 6,799 s on 16 vCPUs (Intel Xeon).", "r²SCAN+rVV10 single points in our DFT code, with a search for lower electronic states, 3 runs (132 to 264 atoms): 1,105 to 2,686 s each on 16 vCPUs (Intel Xeon, Intel Xeon 6975P-C).", "r²SCAN+rVV10 relaxations and elastic bands of the clean wall in the defect's cell, in our DFT code, with starts or steps proposed by the learned potential PET-MAD (264 atoms): 3,686 s on 32 vCPUs (Intel Xeon).", "r²SCAN+rVV10 relaxations of the defect with the wall at one place, in our DFT code, with starts or steps proposed by the learned potential PET-MAD, 6 runs (263 atoms): 509 to 2,496 s each on 16 vCPUs (AMD EPYC, Intel Xeon).", "r²SCAN+rVV10 relaxations in our DFT code, where the defect's forms at the wall's places differed, from each other's (263 atoms): 778 s on 16 vCPUs (Intel Xeon).", "a search by the learned potential PET-MAD for forms of the defect with one anion moved far, and r²SCAN+rVV10 relaxations in our DFT code of any low ones, 6 runs (263 atoms): 290 to 807 s each on 16 vCPUs (AMD EPYC, Intel Xeon).", "r²SCAN+rVV10 elastic bands of one step of the wall, in our DFT code, with starts or steps proposed by the learned potential PET-MAD (263 atoms): 4,259 s on 16 vCPUs (Intel Xeon).", "r²SCAN relaxation of the unit cell in our DFT code, with starts or steps proposed by the learned potential PET-MAD, and its Berry phases (12 atoms): 49 s on 8 vCPUs (AMD EPYC).", "r²SCAN single points in our DFT code, with a search for lower electronic states, 2 runs (263 to 264 atoms): 2,445 to 2,464 s each on 16 vCPUs (Intel Xeon).", "PBEsol relaxation of the unit cell in our DFT code, with starts or steps proposed by the learned potential PET-MAD, and its Berry phases (12 atoms): 51 s on 8 vCPUs (AMD EPYC).", "PBEsol single points in our DFT code, with a search for lower electronic states, 2 runs (263 to 264 atoms): 517 to 599 s each on 16 vCPUs (Intel Xeon).", "LDA relaxation of the unit cell in our DFT code, with starts or steps proposed by the learned potential PET-MAD, and its Berry phases (12 atoms): 42 s on 8 vCPUs (AMD EPYC).", "LDA single points in our DFT code, with a search for lower electronic states, 2 runs (263 to 264 atoms): 465 to 470 s each on 16 vCPUs (AMD EPYC, Intel Xeon).", "HSE06 relaxation of the unit cell in our DFT code, with starts or steps proposed by the learned potential PET-MAD (12 atoms): 51 s on 8 vCPUs (AMD EPYC).", "HSE06 single points in our DFT code, with a search for lower electronic states, 2 runs (263 to 264 atoms): 11,315 to 12,583 s each on 32 vCPUs (Intel Xeon)."]}